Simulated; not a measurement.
{"formula": "Mg2Ag3Zn4", "space_group": "C2/m", "property": "relaxed structure and formation energy", "method": {"name": "r²SCAN", "program": "dft", "known_error": "On alloys and other crystals with few anions or none in our tests, it missed measured formation enthalpies by 0.05 eV per atom and volumes by 1.5% on average. Its competing phases and elements may have used any of our builds. Put on one zero, their energies agreed within 0.13 meV per atom in nine of ten, but about one magnetic run in fifty ended in another state."}, "notes": ["A learned potential took the relaxation's first steps, and DFT finished it. No distortion of lower symmetry was looked for, except any that an order of spins or orbitals brings, so the crystal may be unstable against one.", "The hull is built from a list of measured and predicted phases of these elements, in the same method. Most of those were relaxed by a learned potential and then loosely by DFT, which in a few left the potential's cell as it was.", "In our tests the cohesive energies of 22 transition metals missed by 0.4 eV per atom on average, and a compound carries its elements' errors in proportion.", "The states at the Fermi level are averaged over about 0.1 eV.", "A label such as Ag1 counts that element's sites, in the structure's order.", "The formation energy is relative to hcp Mg, fcc Ag and hcp Zn.", "Our list of phases has no other structure of this formula, so none was compared."], "values": {"formation_energy_eV_per_atom": -0.076, "energy_above_hull_meV_per_atom": 56, "cohesive_energy_eV_per_atom": 2.07, "band_gap_eV": 0.0, "states_at_fermi_level_per_eV_per_atom": 0.26, "unenhanced_sommerfeld_coefficient_mJ_per_K2_per_mol_of_atoms": 0.6, "density_g_per_cm3": 7.25, "volume_Å3_per_atom": 16.12, "magnetic_order": "none", "dimensions_of_bonding": 3, "is_polar": false, "nearest_neighbours_Å": {"Zn–Zn": 2.71, "Ag–Zn": 2.72, "Mg–Ag": 2.78}, "neighbours": {"Mg": "5 Ag (2 at 2.78, 2 at 2.80 and 1 at 2.86 Å) and 7 Zn at 2.81 to 2.90 Å [cuboctahedron]", "Ag1": "8 Zn (2 at 2.77, 2 at 2.85 and 4 at 2.92 Å) and 4 Mg at 2.80 Å [cuboctahedron]", "Ag2": "6 Zn at 2.72 to 2.85 Å, 3 Mg (2 at 2.78 and 1 at 2.86 Å) and 3 Ag (1 at 2.83 and 2 at 2.97 Å) [cuboctahedron]", "Zn1": "3 Zn (1 at 2.71 and 2 at 2.86 Å), 6 Ag (1 at 2.79, 2 at 2.83 and 3 at 2.85 Å) and 3 Mg (1 at 2.86 and 2 at 2.89 Å) [cuboctahedron]", "Zn2": "4 Ag (1 at 2.72, 1 at 2.77 and 2 at 2.92 Å), 4 Zn (2 at 2.78 and 2 at 2.86 Å) and 4 Mg (1 at 2.81, 1 at 2.83 and 2 at 2.90 Å) [cuboctahedron]"}, "shortest_distances_of_other_pairs_Å": {"Mg–Mg": 3.81}, "lowest_mixture_of_other_formulas": [{"formula": "MgAgZn", "space_group": "Imma", "share_of_atoms": 0.41, "formation_energy_eV_per_atom": -0.17, "structure_is_by_analogy": true}, {"formula": "Ag6Zn7", "space_group": "R-3m", "share_of_atoms": 0.333, "formation_energy_eV_per_atom": -0.052, "structure_is_from": "Alexandria"}, {"formula": "Mg2AgZn3", "space_group": "R-3m", "share_of_atoms": 0.256, "formation_energy_eV_per_atom": -0.176, "structure_is_from": "Alexandria"}], "energy_above_that_mixture_meV_per_atom": 56}, "structure": {"cell": {"a": 9.033, "b": 4.107, "c": 8.408, "beta": 111.53}, "sites": [["Mg", "4i", 0.3378, 0, 0.7775], ["Ag", "2a", 0, 0, 0], ["Ag", "4i", 0.3318, 0, 0.4346], ["Zn", "4i", 0.0016, 0, 0.3397], ["Zn", "4i", 0.3285, 0, 0.1101]], "relaxed_in": "r²SCAN", "before_relaxation": {"source": "a calculated one from the Alexandria database", "space_group": "C2/m", "cell": {"a": 9.161, "b": 4.175, "c": 8.466, "beta": 111.1}, "sites": [["Mg", "4i", 0.3379, 0, 0.7775], ["Ag", "2a", 0, 0, 0], ["Ag", "4i", 0.3314, 0, 0.434], ["Zn", "4i", 0.0005, 0, 0.3389], ["Zn", "4i", 0.3275, 0, 0.1082]]}}, "notes_on_the_results": {"notes": ["No lower state came from starting with parallel spins."]}, "run_times": {"relaxation_and_ground_state": ["The learned potential PET-MAD, first guess at the structure, which DFT may not use (9 atoms): 12 s on 4 vCPUs (AMD EPYC).", "r²SCAN single point, 2 runs (9 atoms): 12 s (72 k-points, spin-polarised) and 13 s (240 k-points, light settings) on 4 vCPUs (AMD EPYC).", "r²SCAN single point, 3 runs (9 atoms): from 6 s to 8 s (both of those: 240 k-points, spin-polarised, light settings) on 16 vCPUs (AMD EPYC), summing to 20 s.", "r²SCAN relaxation, 2 runs (9 atoms): 19 s (288 k-points, 11 steps) and 20 s (675 k-points, 5 steps) on 16 vCPUs (AMD EPYC).", "r²SCAN single point with band energies (9 atoms, 320 k-points, bands at 432 k-points): 16 s on 16 vCPUs (AMD EPYC).", "Together these used 22 vCPU-minutes."]}}